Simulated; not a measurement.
{"formula": "Ba2SeS6", "space_group": "P-1", "property": "spin–orbit splittings at the band edges", "method": {"name": "r²SCAN with spin–orbit coupling", "program": "dft", "known_error": "In our tests on 11 semiconductors with no atom heavier than tellurium, r²SCAN's split-off energies were typically 5% under the measured ones (in Carrier and Wei, arXiv:cond-mat/0403409), while its gaps are usually too narrow, and its spin splittings have had only one test against measurement (Sakano et al., arXiv:1205.3005)."}, "notes": ["The bands, and so the gap, were made self-consistent with spin–orbit coupling, with no atom moved.", "The crystal has an inversion, which with time reversal keeps every level twofold, so no band's spins are split.", "Coordinates of k are in the reciprocal axes of the conventional cell.", "The remaining notes are on the crystal's structure and ground state.", "The gap in r²SCAN+rVV10 is typically 20 to 30% too narrow, by our tests."], "values": {"r²SCAN_gap_without_the_coupling_eV": 1.3, "r²SCAN_gap_with_the_coupling_eV": 1.3, "valence_top_at": "zone-boundary point k = (0.5, 0.5, 0)", "conduction_bottom_at": "near k = (−0.35, 0.01, 0.22)", "valence_spin_splitting_meV": 0, "valence_spin_splitting_coefficient_α_eV_Å": 0, "conduction_spin_splitting_meV": 0, "conduction_spin_splitting_coefficient_α_eV_Å": 0}, "structure": {"cell": {"a": 6.223, "b": 8.821, "c": 9.433, "alpha": 76.45, "beta": 87.3, "gamma": 80.09}, "sites": [["Ba", "2i", 0.2417, 0.2675, 0.0416], ["Ba", "2i", 0.2467, 0.7614, 0.5651], ["Se", "2i", 0.3657, 0.8537, 0.1842], ["S", "2i", 0.0192, 0.5, 0.2444], ["S", "2i", 0.1949, 0.8667, 0.9771], ["S", "2i", 0.2428, 0.2635, 0.5337], ["S", "2i", 0.2654, 0.1131, 0.3908], ["S", "2i", 0.2657, 0.4841, 0.3862], ["S", "2i", 0.2954, 0.6598, 0.905]], "relaxed_in": "r²SCAN+rVV10", "starting_structure": "a calculated one from the Alexandria database"}, "ground_state": {"method": "r²SCAN+rVV10", "program": "dft", "energy_above_hull_meV_per_atom": 109, "magnetic_order": "none"}, "notes_on_the_results": {"notes": ["Without the coupling, neither edge is a threefold level that lies clear of the other bands, so no split-off energy is given."]}, "run_times": {"this_property": ["r²SCAN single point (18 atoms, 24 k-points): 16 s on 4 vCPUs (AMD EPYC).", "r²SCAN single point (18 atoms, 90 k-points): 12 s on 16 vCPUs (AMD EPYC).", "r²SCAN single point with band energies, 4 runs (18 atoms, 24 k-points): from 7 s (bands at 15 k-points) to 23 s (bands at 111 k-points) on 16 vCPUs (AMD EPYC), summing to 57 s.", "r²SCAN+SOC single point with band energies (18 atoms, 24 k-points, with a search for the band edges over many further k-points): 37 s on 16 vCPUs (AMD EPYC).", "Together these used 29 vCPU-minutes."]}}